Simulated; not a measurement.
{"formula": "Sr3GeO", "space_group": "Pm-3m", "property": "orbital make-up of the electronic states", "method": {"name": "r²SCAN+rVV10, with Löwdin's projections of the states", "program": "our DFT code", "known_error": "In our tests on 61 crystals, our DFT code and VASP agreed within 0.05 eV on a centre and 1 point on a share nine times in ten, but another choice of orbitals often changes a share by 10 to 60% of itself, and typically moves a centre by 0.1 eV, or by 0.3 for an early metal's d and 0.7 for a metal's p."}, "notes": ["Our DFT code projects the states on free atoms' orbitals, made orthogonal by Löwdin's method, and our own script averages over energy, so counts and shares are approximate.", "A shell's centre is the mean energy of the middle 80% of its filled states, over all its element's atoms, and its marks are the means around their 10% and 90% points. Its count includes its share of the bonds, so a formally empty shell has one too.", "What a shell has below the lowest energy that is counted, as in the 2s bands of N, O and F, is left out, so its count can be short.", "Energies are from the valence-band top, and states are counted down to −12 eV, or −17 for Ge 4s. A shell may have gaps between its marks, so its centre is a mean and needn't be a level. Weight in a distant band can pull a mark far out, and the centre too.", "The shares of the highest filled and the lowest empty state are means over any states that are degenerate with them. Those within 0.3 eV can differ, since a flatter band nearby can outweigh that state.", "The rest of the states lies in shells that aren't named, such as most elements' outer s, or in no orbital, as between the atoms. Most metals' empty p shells aren't projected on, so their neighbours' counts and shares take in part of that weight.", "The empty d shell of Sr is projected on for the shares, and not for the counts.", "The d shell of Sr is wide enough to take in part of the neighbours' states, so its weight in the filled states can be too high."], "caution": "The crystal's structure or ground state is in some doubt; see the notes after the results.", "values": {"filled_shells": {"Ge 4s": {"electrons_per_atom": 1.7, "centre_eV": -7.57, "lower_mark_eV": -7.8, "upper_mark_eV": -7.2}, "Ge 4p": {"electrons_per_atom": 4.4, "centre_eV": -1.41, "lower_mark_eV": -2.2, "upper_mark_eV": -0.9}, "O 2p": {"electrons_per_atom": 5.4, "centre_eV": -4.72, "lower_mark_eV": -5.3, "upper_mark_eV": -4.1}}, "shares_within_0.3_eV_of_the_valence_band_top_percent": {"Ge 4p": 77, "Sr 4d": 19, "the rest": 4}, "shares_within_0.3_eV_of_the_conduction_band_bottom_percent": {"Sr 4d": 89, "Ge 4p": 3, "Ge 4s": 1, "the rest": 7}, "shares_of_the_highest_filled_state_percent": {"Ge 4p": 95, "O 2p": 1, "the rest": 4}, "shares_of_the_lowest_empty_state_percent": {"Sr 4d": 92, "the rest": 8}}, "structure": {"cell": {"a": 5.022}, "sites": [["Sr", "3c", 0, 0.5, 0.5], ["Ge", "1a", 0, 0, 0], ["O", "1b", 0.5, 0.5, 0.5]], "relaxed_in": "r²SCAN+rVV10", "starting_structure": "a calculated one from the Open Quantum Materials Database"}, "ground_state": {"method": "r²SCAN+rVV10", "program": "our DFT code", "energy_above_hull_meV_per_atom": 13, "magnetic_order": "none"}, "notes_on_the_results": {"notes": ["The remaining notes are on the crystal's structure and ground state.", "The crystal lies 13 meV per atom above another structure of this formula, a measured one (COD 1535973) in space group Pnma.", "In r²SCAN+rVV10, a gap as narrow as this crystal's is often half the real one, or less."]}, "run_times": {"this_property": ["Our DFT code, r²SCAN+rVV10 single point with density of states, 2 runs (5 atoms, 7×7×7 k-mesh, 11×11×11 k-mesh for the density of states): 12 to 13 s each on 4 vCPUs (AMD EPYC).", "Of these, the runs added for the analysis of the shells (methods run: r²SCAN+rVV10) used 52 vCPU-seconds.", "Of these, the runs added for the analysis of the band edges (methods run: r²SCAN+rVV10) used 48 vCPU-seconds.", "A calculation may also rest on runs that weren't added for it."]}}